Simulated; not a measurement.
{"formula": "NbCoRu2", "space_group": "P4/mmm", "property": "magnetic ground state among collinear orders", "method": {"name": "r²SCAN", "program": "dft", "known_error": "On metals of V to Ni other than oxides and halides in our tests, it told rightly whether a magnet has a net moment or is an antiferromagnet in 82 of 96, made strong magnets' net moments 14% too large on average, and gave moments to 13 of 22 that have no magnetic order. Its competing phases and elements may have used any of our builds. Put on one zero, their energies agreed within 0.13 meV per atom in nine of ten, but about one magnetic run in fifty ended in another state."}, "notes": ["The moments are spins alone, and a site's is that within a sphere whose radius is about 0.4 of its atom's shortest bond.", "r²SCAN puts the magnetic metals Cr, Fe and Co too low in energy beside many of their compounds, so one that has been made can seem unstable, most of all where that element is among its competing phases.", "Plain r²SCAN's moments in the antiferromagnetic metals that we tested were about right where the measured ones are large, but 1 to 2 μB too high where those are about 2 μB or less. Plain r²SCAN also gives moments, small or large, to many metals that have no magnetic order."], "caution": "Some of these results are doubtful; see the notes after them.", "structure": {"cell": {"a": 3.842, "c": 3.739}, "sites": [["Nb", "1a", 0, 0, 0], ["Co", "1c", 0.5, 0.5, 0], ["Ru", "2e", 0, 0.5, 0.5]], "relaxed_in": "r²SCAN", "starting_structure": "a calculated one from the Alexandria database"}, "values": {"magnetic_order": "antiferromagnetic", "kind_of_order_is_decided_in_this_method": true, "net_moment_μB_per_formula_unit": 0.0, "site_moments_μB": {"Co": [1.44, -1.44], "Ru": [0.09, -0.09, 0.0]}, "list_of_orders": [{"order": "the ground state's order (spins opposed in none of the Co–Co pairs at 3.69 Å and half at 3.88 Å)", "energy_meV_per_magnetic_atom": -23}, {"order": "parallel spins", "energy_meV_per_magnetic_atom": 0}, {"order": "spins opposed in all of the Co–Co pairs at 3.69 Å and none at 3.88 Å", "energy_meV_per_magnetic_atom": 6.0}, {"order": "spins opposed in none of the Co–Co pairs at 3.69 Å and all at 3.88 Å", "energy_meV_per_magnetic_atom": 12.5}]}, "ground_state": {"method": "r²SCAN", "program": "dft", "energy_above_hull_meV_per_atom": 82}, "notes_on_the_results": {"notes": ["By their coarse meshes of k-points, the list's energies can be several meV off.", "Spins are parallel out to 3.74 Å, and opposed in half of the Co–Co pairs at 3.84 Å and in half at 5.36 Å. The spins form alternating (100) layers, 3.8 Å apart.", "This is the lowest state found from seven collinear starts. The list's distances and energies, per Co, are from rougher runs with fewer k-points, on the structure relaxed from parallel spins. With the two compared states relaxed and with the full k-points, this state lies 41 meV per Co below parallel spins. The list leaves out further states, from +44 up.", "In its magnetic order, a distortion strains the crystal by up to 0.6%, which is averaged out in the structure that is given."]}}